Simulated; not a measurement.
{"formula": "BaCuCm2O5", "space_group": "P4/mbm", "property": "band gap", "method": {"name": "HSE06, without phonons or spin–orbit coupling, but for the values that name the coupling", "program": "dft", "known_error": "We have no test on such magnets, and in our tests on four magnetic dioxides of actinides HSE06 missed the measured gap by 0.3 eV on average."}, "notes": ["HSE06's band edges were sought on its k-mesh, at points where the ground state's bands lie at or near their edges, and where its own levels pointed to a narrower gap. So a place that symmetry doesn't fix is usually taken from those bands, and is only rough.", "Excitations within a partly filled d shell can absorb light far below this gap.", "That is with the moments along c, and is only an estimate, since a magnet's band edges may be other states in the two methods.", "Coordinates of k are in the reciprocal axes of the conventional cell.", "The remaining notes are on the crystal's structure and ground state.", "Nearly all the compounds of Cm from which the hull is built are copies of like elements' compounds, so a missing competing phase is likelier than usual.", "r²SCAN can choose the wrong magnetic order, or give one to a crystal that really has none."], "structure": {"cell": {"a": 6.664, "c": 5.811}, "sites": [["Ba", "2a", 0, 0, 0], ["Cu", "2d", 0, 0.5, 0], ["Cm", "4h", 0.173, 0.673, 0.5], ["O", "2b", 0, 0, 0.5], ["O", "8k", 0.3597, 0.8597, 0.2429]], "relaxed_in": "r²SCAN", "starting_structure": "a guess, made by putting other elements into another crystal's structure, with its cell estimated from like compounds, by learned potentials and a fit to DFT's volumes"}, "values": {"band_gap_eV": 3.37, "gap_type": "indirect", "valence_top_at": "M", "conduction_bottom_at": "near k = (0.3, 0.3, 0.5)", "least_direct_gap_eV": 3.52, "least_direct_gap_at": "near k = (0.3, 0.3, 0.5)", "band_gap_with_spin_orbit_eV": 3.08}, "ground_state": {"method": "r²SCAN", "program": "dft", "energy_above_hull_meV_per_atom": 0, "band_gap_eV": 1.48, "band_gap_with_spin_orbit_eV": 1.19, "magnetic_order": "antiferromagnetic"}, "notes_on_the_results": {"notes": ["The gap with spin–orbit coupling is HSE06's, less the 0.29 eV that the coupling takes from the gap in r²SCAN on this structure."]}, "run_times": {"this_property": ["HSE06 single point with band energies (18 atoms, 36 k-points, bands at 5 k-points, spin-polarised): 5.4 min on 16 vCPUs (Intel Xeon)."]}}